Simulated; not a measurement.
{"material": "amorphous Al₂Ba₂O₅ on 4H-SiC", "family": "amorphous insulators on GaN and silicon carbide", "design": {"channel": "4H-SiC", "host": "Al", "guest": "Ba", "share": 0.5, "nitrogen": 0}, "what": "one periodic stack of amorphous Al₂Ba₂O₅ and 4H-SiC(0001), with two interfaces", "formula": "Al22Ba22C120H24O67Si120", "method": "Quenched from the melt with the learned potential PET-MAD, and partly relaxed in r²SCAN with the channel's inner planes held. The barriers use this stack's line-up, HSE06 edges for the channel, and dielectric-dependent PBE0 edges for the vibrating glass. The channel is two mirrored halves, whose backs are capped with hydrogen and face each other across a gap.", "check_against_measurements": {"summary": "Barriers for holes were compared with 18 photoemission values from three groups, mostly of simple oxides on GaN. A change of insulator within one group's values was 0.63 eV off, against 1.03 eV for predicting no change, but among the metal oxides alone it was hardly better than predicting no change. Barriers for electrons failed the same check (1.6 eV off, no better than no change), and oxynitrides, the interface's own dipole and the other properties are unchecked.", "properties": {"barrier for holes": {"bar": "missed, with an error in a change of 0.63 eV, where 0.5 was allowed and predicting no change gives 1.03", "least_change_taken_as_resolved": "0.65 eV"}}, "failed": {"barrier for electrons": "an error in a change of 1.63 eV, against a bar of 0.50 and 1.60 for predicting no change"}}, "known_limit": "Against 12 measured cases on GaN and SiC, ten of this method's conduction edges were within about 0.8 eV, as often high as low. MgO's was about 3 eV too low, and that of an oxide of Al and Ti 1.5 eV too high. So a change in the barrier for electrons between insulators was no better than predicting none.", "caveats": ["By our own rule, a cell is partly crystallised if its cations' strongest Bragg peak is over half a perfect crystal's. Glassy ones have 0.15 to 0.4 of it, and some lie between.", "The hybrid's gaps of these glasses can miss those of real films by about 2 eV either way. Silica's is 9.9 eV against a measured 8.9 (Afanas'ev and Stesmans, 2000), and MgO's barriers on GaN are 2.3 eV for holes and 0.1 for electrons, against a measured 1.2 and 2.8 (Supardan and colleagues, 2019)."], "against_photoemission": "This very pair wasn't compared. In the check's Al₂O₃ on 4H-SiC, the insulator's conduction edge over the channel's valence edge is 0.82 eV below one group's measured value, and the barrier for holes is 0.71 eV above one group's measured value. In the check's Al₂Hf₂O₇ on 4H-SiC, the insulator's conduction edge over the channel's valence edge is 0.24 eV below one group's measured value, and the barrier for holes is 1.01 eV above one group's measured value. This design may miss by another amount.", "quench_ps": 13.8, "partly_crystallised": false, "strongest_bragg_peak_of_the_cations": 0.248, "barriers_ev": {"electrons": 1.206, "holes": 1.212}, "r2scan_gap_at_one_k_point_ev": 1.3, "largest_force_left_ev_angstrom": 0.115, "structure_from_learned_potential": {"lattice_angstrom": [[9.228, 5.328, 0.0], [-9.228, 5.328, 0.0], [0.0, 0.0, 49.333]], "sites_fractional": [["Si", 0.0014, 0.5032, 0.5544], ["Si", 0.1655, 0.8357, 0.5561], ["Si", 0.0012, 0.0062, 0.5552], ["Si", 0.1675, 0.3367, 0.5541], ["Si", 0.3333, 0.6677, 0.5556], ["Si", 0.3364, 0.1696, 0.5562], ["Si", 0.5012, 0.5002, 0.5562], ["Si", 0.6671, 0.8351, 0.556], ["Si", 0.4998, 0.0008, 0.5561], ["Si", 0.6711, 0.3358, 0.5552], ["Si", 0.834, 0.6702, 0.5564], ["Si", 0.8333, 0.1679, 0.555], ["C", 0.168, 0.6704, 0.5431], ["C", 0.3332, 0.0014, 0.5437], ["C", 0.1697, 0.1698, 0.543], ["C", 0.3359, 0.5024, 0.543], ["C", 0.5008, 0.8349, 0.5426], ["C", 0.5023, 0.3348, 0.5427], ["C", 0.6671, 0.668, 0.5437], ["C", 0.8329, 0.0011, 0.5429], ["C", 0.6663, 0.167, 0.543], ["C", 0.8349, 0.5045, 0.543], ["C", 0.9997, 0.8363, 0.5429], ["C", 0.9997, 0.335, 0.5416], ["Si", 0.1671, 0.6676, 0.5046], ["Si", 0.3332, 0.0002, 0.5049], ["Si", 0.1674, 0.167, 0.5045], ["Si", 0.3341, 0.5006, 0.5045], ["Si", 0.5002, 0.8337, 0.5046], ["Si", 0.5002, 0.3335, 0.5045], ["Si", 0.6667, 0.6668, 0.5049], ["Si", 0.8329, 0.9999, 0.5045], ["Si", 0.6663, 0.1664, 0.5046], ["Si", 0.8334, 0.501, 0.5045], ["Si", 0.9998, 0.8335, 0.5046], ["Si", 0.9997, 0.3335, 0.504], ["C", 0.1667, 0.5, 0.4918], ["C", 0.3333, 0.8333, 0.4918], ["C", 0.1667, 1.0, 0.4918], ["C", 0.3333, 0.3333, 0.4918], ["C", 0.5, 0.6667, 0.4918], ["C", 0.5, 0.1667, 0.4918], ["C", 0.6667, 0.5, 0.4918], ["C", 0.8333, 0.8333, 0.4918], ["C", 0.6667, 1.0, 0.4918], ["C", 0.8333, 0.3333, 0.4918], ["C", 0.0, 0.6667, 0.4918], ["C", 0.0, 0.1667, 0.4918], ["Si", 0.1667, 0.5, 0.4534], ["Si", 0.3333, 0.8333, 0.4534], ["Si", 0.1667, 1.0, 0.4534], ["Si", 0.3333, 0.3333, 0.4534], ["Si", 0.5, 0.6667, 0.4534], ["Si", 0.5, 0.1667, 0.4534], ["Si", 0.6667, 0.5, 0.4534], ["Si", 0.8333, 0.8333, 0.4534], ["Si", 0.6667, 1.0, 0.4534], ["Si", 0.8333, 0.3333, 0.4534], ["Si", 0.0, 0.6667, 0.4534], ["Si", 0.0, 0.1667, 0.4534], ["C", 0.1667, 0.6667, 0.4406], ["C", 0.3333, 0.0, 0.4406], ["C", 0.1667, 0.1667, 0.4406], ["C", 0.3333, 0.5, 0.4406], ["C", 0.5, 0.8333, 0.4406], ["C", 0.5, 0.3333, 0.4406], ["C", 0.6667, 0.6667, 0.4406], ["C", 0.8333, 0.0, 0.4406], ["C", 0.6667, 0.1667, 0.4406], ["C", 0.8333, 0.5, 0.4406], ["C", 0.0, 0.8333, 0.4406], ["C", 0.0, 0.3333, 0.4406], ["Si", 0.1667, 0.6667, 0.4024], ["Si", 0.3333, 0.0, 0.4024], ["Si", 0.1667, 0.1667, 0.4024], ["Si", 0.3333, 0.5, 0.4024], ["Si", 0.5, 0.8333, 0.4024], ["Si", 0.5, 0.3333, 0.4024], ["Si", 0.6667, 0.6667, 0.4024], ["Si", 0.8333, 0.0, 0.4024], ["Si", 0.6667, 0.1667, 0.4024], ["Si", 0.8333, 0.5, 0.4024], ["Si", 0.0, 0.8333, 0.4024], ["Si", 0.0, 0.3333, 0.4024], ["C", 1.0, 0.5, 0.3897], ["C", 0.1667, 0.8333, 0.3897], ["C", 0.0, 0.0, 0.3897], ["C", 0.1667, 0.3333, 0.3897], ["C", 0.3333, 0.6667, 0.3897], ["C", 0.3333, 0.1667, 0.3897], ["C", 0.5, 0.5, 0.3897], ["C", 0.6667, 0.8333, 0.3897], ["C", 0.5, 1.0, 0.3897], ["C", 0.6667, 0.3333, 0.3897], ["C", 0.8333, 0.6667, 0.3897], ["C", 0.8333, 0.1667, 0.3897], ["Si", 1.0, 0.5, 0.3513], ["Si", 0.1667, 0.8333, 0.3513], ["Si", 0.0, 0.0, 0.3513], ["Si", 0.1667, 0.3333, 0.3513], ["Si", 0.3333, 0.6667, 0.3513], ["Si", 0.3333, 0.1667, 0.3513], ["Si", 0.5, 0.5, 0.3513], ["Si", 0.6667, 0.8333, 0.3513], ["Si", 0.5, 1.0, 0.3513], ["Si", 0.6667, 0.3333, 0.3513], ["Si", 0.8333, 0.6667, 0.3513], ["Si", 0.8333, 0.1667, 0.3513], ["C", 0.1667, 0.6667, 0.3386], ["C", 0.3333, 0.0, 0.3386], ["C", 0.1667, 0.1667, 0.3386], ["C", 0.3333, 0.5, 0.3386], ["C", 0.5, 0.8333, 0.3386], ["C", 0.5, 0.3333, 0.3386], ["C", 0.6667, 0.6667, 0.3386], ["C", 0.8333, 0.0, 0.3386], ["C", 0.6667, 0.1667, 0.3386], ["C", 0.8333, 0.5, 0.3386], ["C", 0.0, 0.8333, 0.3386], ["C", 0.0, 0.3333, 0.3386], ["H", 0.1667, 0.6667, 0.3169], ["H", 0.3333, 0.0, 0.3169], ["H", 0.1667, 0.1667, 0.3169], ["H", 0.3333, 0.5, 0.3169], ["H", 0.5, 0.8333, 0.3169], ["H", 0.5, 0.3333, 0.3169], ["H", 0.6667, 0.6667, 0.3169], ["H", 0.8333, 0.0, 0.3169], ["H", 0.6667, 0.1667, 0.3169], ["H", 0.8333, 0.5, 0.3169], ["H", 0.0, 0.8333, 0.3169], ["H", 0.0, 0.3333, 0.3169], ["Si", 0.0028, 0.4973, 0.999], ["Si", 0.1629, 0.833, 0.9996], ["Si", 0.9987, 0.0017, 0.999], ["Si", 0.1666, 0.3344, 0.9999], ["Si", 0.3326, 0.6722, 0.9997], ["Si", 0.3308, 0.1653, 0.9994], ["Si", 0.4996, 0.5038, 0.0003], ["Si", 0.6656, 0.8352, 0.0001], ["Si", 0.4972, 0.002, 0.9998], ["Si", 0.6657, 0.3344, 0.0072], ["Si", 0.8327, 0.6718, 0.9985], ["Si", 0.8325, 0.166, 0.0014], ["C", 0.1637, 0.6663, 0.0125], ["C", 0.3307, 0.0005, 0.0126], ["C", 0.166, 0.1669, 0.0123], ["C", 0.3329, 0.5038, 0.0125], ["C", 0.5003, 0.8369, 0.0127], ["C", 0.498, 0.3341, 0.0128], ["C", 0.6664, 0.6676, 0.0126], ["C", 0.8324, 0.9998, 0.0131], ["C", 0.6641, 0.1667, 0.0133], ["C", 0.8349, 0.5029, 0.011], ["C", 0.9983, 0.8343, 0.0123], ["C", 0.0005, 0.3332, 0.0132], ["Si", 0.1663, 0.6663, 0.0508], ["Si", 0.3321, 0.9997, 0.0509], ["Si", 0.166, 0.166, 0.0507], ["Si", 0.3331, 0.5012, 0.0509], ["Si", 0.4999, 0.8337, 0.0509], ["Si", 0.4989, 0.3332, 0.0518], ["Si", 0.6668, 0.6674, 0.0509], ["Si", 0.8336, 0.9997, 0.0511], ["Si", 0.6658, 0.1657, 0.052], ["Si", 0.8346, 0.5017, 0.0512], ["Si", 0.9997, 0.8339, 0.0507], ["Si", 0.0011, 0.3336, 0.0512], ["C", 0.1667, 0.5, 0.0637], ["C", 0.3333, 0.8333, 0.0637], ["C", 0.1667, 1.0, 0.0637], ["C", 0.3333, 0.3333, 0.0637], ["C", 0.5, 0.6667, 0.0637], ["C", 0.5, 0.1667, 0.0637], ["C", 0.6667, 0.5, 0.0637], ["C", 0.8333, 0.8333, 0.0637], ["C", 0.6667, 1.0, 0.0637], ["C", 0.8333, 0.3333, 0.0637], ["C", 0.0, 0.6667, 0.0637], ["C", 0.0, 0.1667, 0.0637], ["Si", 0.1667, 0.5, 0.1021], ["Si", 0.3333, 0.8333, 0.1021], ["Si", 0.1667, 1.0, 0.1021], ["Si", 0.3333, 0.3333, 0.1021], ["Si", 0.5, 0.6667, 0.1021], ["Si", 0.5, 0.1667, 0.1021], ["Si", 0.6667, 0.5, 0.1021], ["Si", 0.8333, 0.8333, 0.1021], ["Si", 0.6667, 1.0, 0.1021], ["Si", 0.8333, 0.3333, 0.1021], ["Si", 0.0, 0.6667, 0.1021], ["Si", 0.0, 0.1667, 0.1021], ["C", 0.1667, 0.6667, 0.1149], ["C", 0.3333, 0.0, 0.1149], ["C", 0.1667, 0.1667, 0.1149], ["C", 0.3333, 0.5, 0.1149], ["C", 0.5, 0.8333, 0.1149], ["C", 0.5, 0.3333, 0.1149], ["C", 0.6667, 0.6667, 0.1149], ["C", 0.8333, 0.0, 0.1149], ["C", 0.6667, 0.1667, 0.1149], ["C", 0.8333, 0.5, 0.1149], ["C", 0.0, 0.8333, 0.1149], ["C", 0.0, 0.3333, 0.1149], ["Si", 0.1667, 0.6667, 0.1531], ["Si", 0.3333, 0.0, 0.1531], ["Si", 0.1667, 0.1667, 0.1531], ["Si", 0.3333, 0.5, 0.1531], ["Si", 0.5, 0.8333, 0.1531], ["Si", 0.5, 0.3333, 0.1531], ["Si", 0.6667, 0.6667, 0.1531], ["Si", 0.8333, 0.0, 0.1531], ["Si", 0.6667, 0.1667, 0.1531], ["Si", 0.8333, 0.5, 0.1531], ["Si", 0.0, 0.8333, 0.1531], ["Si", 0.0, 0.3333, 0.1531], ["C", 1.0, 0.5, 0.1658], ["C", 0.1667, 0.8333, 0.1658], ["C", 0.0, 0.0, 0.1658], ["C", 0.1667, 0.3333, 0.1658], ["C", 0.3333, 0.6667, 0.1658], ["C", 0.3333, 0.1667, 0.1658], ["C", 0.5, 0.5, 0.1658], ["C", 0.6667, 0.8333, 0.1658], ["C", 0.5, 1.0, 0.1658], ["C", 0.6667, 0.3333, 0.1658], ["C", 0.8333, 0.6667, 0.1658], ["C", 0.8333, 0.1667, 0.1658], ["Si", 1.0, 0.5, 0.2042], ["Si", 0.1667, 0.8333, 0.2042], ["Si", 0.0, 0.0, 0.2042], ["Si", 0.1667, 0.3333, 0.2042], ["Si", 0.3333, 0.6667, 0.2042], ["Si", 0.3333, 0.1667, 0.2042], ["Si", 0.5, 0.5, 0.2042], ["Si", 0.6667, 0.8333, 0.2042], ["Si", 0.5, 1.0, 0.2042], ["Si", 0.6667, 0.3333, 0.2042], ["Si", 0.8333, 0.6667, 0.2042], ["Si", 0.8333, 0.1667, 0.2042], ["C", 0.1667, 0.6667, 0.2169], ["C", 0.3333, 0.0, 0.2169], ["C", 0.1667, 0.1667, 0.2169], ["C", 0.3333, 0.5, 0.2169], ["C", 0.5, 0.8333, 0.2169], ["C", 0.5, 0.3333, 0.2169], ["C", 0.6667, 0.6667, 0.2169], ["C", 0.8333, 0.0, 0.2169], ["C", 0.6667, 0.1667, 0.2169], ["C", 0.8333, 0.5, 0.2169], ["C", 0.0, 0.8333, 0.2169], ["C", 0.0, 0.3333, 0.2169], ["H", 0.1667, 0.6667, 0.2386], ["H", 0.3333, 0.0, 0.2386], ["H", 0.1667, 0.1667, 0.2386], ["H", 0.3333, 0.5, 0.2386], ["H", 0.5, 0.8333, 0.2386], ["H", 0.5, 0.3333, 0.2386], ["H", 0.6667, 0.6667, 0.2386], ["H", 0.8333, 0.0, 0.2386], ["H", 0.6667, 0.1667, 0.2386], ["H", 0.8333, 0.5, 0.2386], ["H", 0.0, 0.8333, 0.2386], ["H", 0.0, 0.3333, 0.2386], ["O", 0.3423, 0.6771, 0.5886], ["Ba", 0.9876, 0.6455, 0.9209], ["O", 0.8463, 0.1801, 0.588], ["Ba", 0.2248, 0.2658, 0.6301], ["O", 0.9095, 0.0511, 0.8107], ["Al", 0.0008, 0.3389, 0.5999], ["O", 0.9479, 0.2355, 0.9204], ["O", 0.0099, 0.8681, 0.6365], ["O", 0.8193, 0.1688, 0.9694], ["O", 0.999, 0.4797, 0.9661], ["O", 0.468, 0.6638, 0.731], ["O", 0.9862, 0.3282, 0.6344], ["Ba", 0.7409, 0.8143, 0.7221], ["O", 0.2095, 0.5914, 0.7595], ["O", 0.148, 0.8386, 0.5896], ["O", 0.517, 0.2849, 0.8663], ["Ba", 0.43, 0.9035, 0.8693], ["Ba", 0.2247, 0.9827, 0.7336], ["O", 0.8113, 0.8331, 0.9165], ["O", 0.0968, 0.1122, 0.672], ["O", 0.4856, 0.0025, 0.967], ["Ba", 0.5426, 0.3667, 0.6872], ["O", 0.9847, 0.6387, 0.7706], ["O", 0.8574, 0.0585, 0.7512], ["O", 0.7961, 0.5705, 0.6774], ["Ba", 0.6962, 0.4314, 0.7945], ["O", 0.5622, 0.7843, 0.8831], ["O", 0.8847, 0.7084, 0.8134], ["Al", 0.8525, 0.2861, 0.8978], ["O", 0.8757, 0.0221, 0.8705], ["O", 0.1019, 0.6785, 0.6635], ["O", 0.9223, 0.3529, 0.7568], ["O", 0.6717, 0.34, 0.5885], ["Ba", 0.2502, 0.5886, 0.6931], ["Al", 0.9775, 0.667, 0.6892], ["Ba", 0.2791, 0.888, 0.6365], ["O", 0.3398, 0.1862, 0.9664], ["O", 0.4875, 0.4894, 0.9675], ["Ba", 0.6019, 0.0762, 0.7723], ["O", 0.0091, 0.8437, 0.6966], ["Al", 0.1961, 0.2566, 0.695], ["Ba", 0.0842, 0.1264, 0.9056], ["O", 0.8454, 0.6882, 0.5903], ["O", 0.6735, 0.8299, 0.967], ["O", 0.0268, 0.9271, 0.7719], ["O", 0.0017, 0.4933, 0.5874], ["Ba", 0.0552, 0.36, 0.811], ["O", 0.9908, 0.445, 0.8849], ["Al", 0.3322, 0.853, 0.9521], ["Ba", 0.4305, 0.4625, 0.863], ["Al", 0.9956, 0.068, 0.8427], ["O", 0.3203, 0.4064, 0.6747], ["O", 0.9858, 0.6836, 0.8689], ["Ba", 0.3838, 0.4112, 0.7583], ["Ba", 0.6391, 0.7462, 0.8105], ["O", 0.0685, 0.9513, 0.8445], ["O", 0.7555, 0.7299, 0.8591], ["Al", 0.9976, 0.8531, 0.6018], ["O", 0.0254, 0.5919, 0.7159], ["O", 0.1093, 0.235, 0.7699], ["O", 0.1711, 0.8322, 0.9666], ["O", 0.1549, 0.3408, 0.587], ["Al", 0.6491, 0.2467, 0.8523], ["O", 0.1785, 0.335, 0.9669], ["O", 0.6879, 0.1726, 0.8816], ["O", 0.5056, 0.4863, 0.5896], ["O", 0.085, 0.3038, 0.7136], ["O", 0.818, 0.3927, 0.8391], ["Al", 0.9758, 0.9256, 0.6685], ["O", 0.1387, 0.5944, 0.8353], ["Al", 0.9075, 0.7433, 0.7786], ["Ba", 0.523, 0.2123, 0.9198], ["O", 0.3549, 0.353, 0.9185], ["Al", 0.9824, 0.5301, 0.8557], ["Al", 0.906, 0.3126, 0.9478], ["O", 0.4615, 0.7977, 0.7862], ["Al", 0.9723, 0.0544, 0.7777], ["O", 0.528, 0.3514, 0.6368], ["Al", 0.3909, 0.7368, 0.753], ["Al", 0.9916, 0.2454, 0.744], ["Ba", 0.8813, 0.5132, 0.6318], ["Al", 0.0308, 0.5402, 0.7488], ["O", 0.5501, 0.1128, 0.8276], ["O", 0.1466, 0.2426, 0.8475], ["O", 0.6552, 0.8339, 0.5896], ["Ba", 0.4836, 0.6671, 0.9288], ["O", 0.4756, 0.4605, 0.8128], ["Ba", 0.3353, 0.1725, 0.8188], ["O", 0.5001, 0.8317, 0.6364], ["O", 0.3545, 0.1841, 0.5897], ["O", 0.0025, 0.006, 0.5884], ["Ba", 0.7742, 0.0701, 0.6393], ["Al", 0.9262, 0.7691, 0.8468], ["Al", 0.5185, 0.3344, 0.6021], ["O", 0.4962, 0.9857, 0.5895], ["O", 0.3951, 0.8916, 0.7399], ["Al", 0.4949, 0.8289, 0.6014], ["O", 0.3361, 0.698, 0.9668], ["O", 0.8347, 0.6882, 0.9654], ["Ba", 0.2142, 0.7762, 0.8008], ["O", 0.7953, 0.8859, 0.6674], ["O", 0.733, 0.674, 0.766], ["O", 0.4603, 0.2122, 0.7725], ["O", 0.3359, 0.8583, 0.9176], ["Al", 0.8299, 0.843, 0.9514], ["Ba", 0.6353, 0.6673, 0.635], ["Al", 0.3319, 0.3374, 0.9529], ["O", 0.7929, 0.3537, 0.9272], ["O", 0.9846, 0.9909, 0.9659], ["O", 0.3138, 0.2304, 0.7158], ["Al", 0.7501, 0.8485, 0.8826]]}, "structure_after_r2scan": {"lattice_angstrom": [[9.228, 5.328, 0.0], [-9.228, 5.328, 0.0], [0.0, 0.0, 49.333]], "sites_fractional": [["Si", 0.0014, 0.5009, 0.555], ["Si", 0.1657, 0.8339, 0.5556], ["Si", 0.0006, 0.0027, 0.5556], ["Si", 0.1678, 0.3348, 0.5546], ["Si", 0.3335, 0.6674, 0.5557], ["Si", 0.3356, 0.1674, 0.5556], ["Si", 0.5007, 0.4986, 0.5557], ["Si", 0.6684, 0.8333, 0.5554], ["Si", 0.5007, 0.0003, 0.5558], ["Si", 0.6702, 0.3338, 0.5548], ["Si", 0.8332, 0.6669, 0.5561], ["Si", 0.8337, 0.1666, 0.5549], ["C", 0.1675, 0.6681, 0.5431], ["C", 0.3335, 0.9999, 0.5433], ["C", 0.1685, 0.1675, 0.5431], ["C", 0.3352, 0.5013, 0.5431], ["C", 0.5013, 0.8336, 0.5425], ["C", 0.5018, 0.3333, 0.5423], ["C", 0.6671, 0.6662, 0.5433], ["C", 0.8339, 0.0, 0.5429], ["C", 0.667, 0.1662, 0.5428], ["C", 0.8352, 0.5021, 0.543], ["C", 0.9993, 0.8343, 0.5427], ["C", 0.0006, 0.334, 0.5418], ["Si", 0.1669, 0.667, 0.5047], ["Si", 0.3334, 0.9999, 0.5048], ["Si", 0.1669, 0.1665, 0.5047], ["Si", 0.3339, 0.5004, 0.5047], ["Si", 0.5002, 0.8333, 0.5045], ["Si", 0.5001, 0.3332, 0.5044], ["Si", 0.6667, 0.6664, 0.5048], ["Si", 0.8333, 0.9998, 0.5046], ["Si", 0.6665, 0.1663, 0.5045], ["Si", 0.8337, 0.5006, 0.5046], ["Si", 0.9996, 0.8333, 0.5046], ["Si", 0.9999, 0.3334, 0.5042], ["C", 0.1667, 0.5, 0.4918], ["C", 0.3333, 0.8333, 0.4918], ["C", 0.1667, 1.0, 0.4918], ["C", 0.3333, 0.3333, 0.4918], ["C", 0.5, 0.6667, 0.4918], ["C", 0.5, 0.1667, 0.4918], ["C", 0.6667, 0.5, 0.4918], ["C", 0.8333, 0.8333, 0.4918], ["C", 0.6667, 1.0, 0.4918], ["C", 0.8333, 0.3333, 0.4918], ["C", 0.0, 0.6667, 0.4918], ["C", 0.0, 0.1667, 0.4918], ["Si", 0.1667, 0.5, 0.4534], ["Si", 0.3333, 0.8333, 0.4534], ["Si", 0.1667, 1.0, 0.4534], ["Si", 0.3333, 0.3333, 0.4534], ["Si", 0.5, 0.6667, 0.4534], ["Si", 0.5, 0.1667, 0.4534], ["Si", 0.6667, 0.5, 0.4534], ["Si", 0.8333, 0.8333, 0.4534], ["Si", 0.6667, 1.0, 0.4534], ["Si", 0.8333, 0.3333, 0.4534], ["Si", 0.0, 0.6667, 0.4534], ["Si", 0.0, 0.1667, 0.4534], ["C", 0.1667, 0.6667, 0.4406], ["C", 0.3333, 0.0, 0.4406], ["C", 0.1667, 0.1667, 0.4406], ["C", 0.3333, 0.5, 0.4406], ["C", 0.5, 0.8333, 0.4406], ["C", 0.5, 0.3333, 0.4406], ["C", 0.6667, 0.6667, 0.4406], ["C", 0.8333, 0.0, 0.4406], ["C", 0.6667, 0.1667, 0.4406], ["C", 0.8333, 0.5, 0.4406], ["C", 0.0, 0.8333, 0.4406], ["C", 0.0, 0.3333, 0.4406], ["Si", 0.1667, 0.6667, 0.4024], ["Si", 0.3333, 0.0, 0.4024], ["Si", 0.1667, 0.1667, 0.4024], ["Si", 0.3333, 0.5, 0.4024], ["Si", 0.5, 0.8333, 0.4024], ["Si", 0.5, 0.3333, 0.4024], ["Si", 0.6667, 0.6667, 0.4024], ["Si", 0.8333, 0.0, 0.4024], ["Si", 0.6667, 0.1667, 0.4024], ["Si", 0.8333, 0.5, 0.4024], ["Si", 0.0, 0.8333, 0.4024], ["Si", 0.0, 0.3333, 0.4024], ["C", 1.0, 0.5, 0.3897], ["C", 0.1667, 0.8333, 0.3897], ["C", 0.0, 0.0, 0.3897], ["C", 0.1667, 0.3333, 0.3897], ["C", 0.3333, 0.6667, 0.3897], ["C", 0.3333, 0.1667, 0.3897], ["C", 0.5, 0.5, 0.3897], ["C", 0.6667, 0.8333, 0.3897], ["C", 0.5, 1.0, 0.3897], ["C", 0.6667, 0.3333, 0.3897], ["C", 0.8333, 0.6667, 0.3897], ["C", 0.8333, 0.1667, 0.3897], ["Si", 1.0, 0.5, 0.3513], ["Si", 0.1667, 0.8333, 0.3513], ["Si", 0.0, 0.0, 0.3513], ["Si", 0.1667, 0.3333, 0.3513], ["Si", 0.3333, 0.6667, 0.3513], ["Si", 0.3333, 0.1667, 0.3513], ["Si", 0.5, 0.5, 0.3513], ["Si", 0.6667, 0.8333, 0.3513], ["Si", 0.5, 1.0, 0.3513], ["Si", 0.6667, 0.3333, 0.3513], ["Si", 0.8333, 0.6667, 0.3513], ["Si", 0.8333, 0.1667, 0.3513], ["C", 0.1667, 0.6667, 0.3386], ["C", 0.3333, 0.0, 0.3386], ["C", 0.1667, 0.1667, 0.3386], ["C", 0.3333, 0.5, 0.3386], ["C", 0.5, 0.8333, 0.3386], ["C", 0.5, 0.3333, 0.3386], ["C", 0.6667, 0.6667, 0.3386], ["C", 0.8333, 0.0, 0.3386], ["C", 0.6667, 0.1667, 0.3386], ["C", 0.8333, 0.5, 0.3386], ["C", 0.0, 0.8333, 0.3386], ["C", 0.0, 0.3333, 0.3386], ["H", 0.1667, 0.6667, 0.3169], ["H", 0.3333, 0.0, 0.3169], ["H", 0.1667, 0.1667, 0.3169], ["H", 0.3333, 0.5, 0.3169], ["H", 0.5, 0.8333, 0.3169], ["H", 0.5, 0.3333, 0.3169], ["H", 0.6667, 0.6667, 0.3169], ["H", 0.8333, 0.0, 0.3169], ["H", 0.6667, 0.1667, 0.3169], ["H", 0.8333, 0.5, 0.3169], ["H", 0.0, 0.8333, 0.3169], ["H", 0.0, 0.3333, 0.3169], ["Si", 0.0023, 0.4946, 0.9987], ["Si", 0.163, 0.8311, 0.9994], ["Si", 0.9979, 0.9991, 0.9988], ["Si", 0.1682, 0.3322, 0.9993], ["Si", 0.3323, 0.6692, 0.9996], ["Si", 0.3313, 0.1628, 0.9995], ["Si", 0.5003, 0.5023, 0.0003], ["Si", 0.6653, 0.8329, 0.9999], ["Si", 0.4966, 0.9993, 0.9998], ["Si", 0.6653, 0.3324, 0.0073], ["Si", 0.8325, 0.6687, 0.999], ["Si", 0.831, 0.1647, 0.0012], ["C", 0.1634, 0.6642, 0.0123], ["C", 0.3306, 0.9982, 0.0127], ["C", 0.1658, 0.1645, 0.0121], ["C", 0.333, 0.5018, 0.0124], ["C", 0.5002, 0.8345, 0.0126], ["C", 0.4981, 0.3326, 0.013], ["C", 0.6664, 0.666, 0.0128], ["C", 0.8321, 0.9989, 0.0129], ["C", 0.6629, 0.1646, 0.0136], ["C", 0.8349, 0.5006, 0.0113], ["C", 0.9988, 0.8328, 0.0124], ["C", 0.001, 0.331, 0.0128], ["Si", 0.1661, 0.6658, 0.0506], ["Si", 0.332, 0.9992, 0.0508], ["Si", 0.1657, 0.1653, 0.0505], ["Si", 0.3331, 0.501, 0.0507], ["Si", 0.4999, 0.8333, 0.0508], ["Si", 0.499, 0.3329, 0.0518], ["Si", 0.6666, 0.6671, 0.0509], ["Si", 0.8336, 0.9996, 0.0509], ["Si", 0.6653, 0.1653, 0.052], ["Si", 0.8345, 0.5011, 0.0513], ["Si", 0.9999, 0.8337, 0.0506], ["Si", 0.0014, 0.3331, 0.0508], ["C", 0.1667, 0.5, 0.0637], ["C", 0.3333, 0.8333, 0.0637], ["C", 0.1667, 1.0, 0.0637], ["C", 0.3333, 0.3333, 0.0637], ["C", 0.5, 0.6667, 0.0637], ["C", 0.5, 0.1667, 0.0637], ["C", 0.6667, 0.5, 0.0637], ["C", 0.8333, 0.8333, 0.0637], ["C", 0.6667, 1.0, 0.0637], ["C", 0.8333, 0.3333, 0.0637], ["C", 0.0, 0.6667, 0.0637], ["C", 0.0, 0.1667, 0.0637], ["Si", 0.1667, 0.5, 0.1021], ["Si", 0.3333, 0.8333, 0.1021], ["Si", 0.1667, 1.0, 0.1021], ["Si", 0.3333, 0.3333, 0.1021], ["Si", 0.5, 0.6667, 0.1021], ["Si", 0.5, 0.1667, 0.1021], ["Si", 0.6667, 0.5, 0.1021], ["Si", 0.8333, 0.8333, 0.1021], ["Si", 0.6667, 1.0, 0.1021], ["Si", 0.8333, 0.3333, 0.1021], ["Si", 0.0, 0.6667, 0.1021], ["Si", 0.0, 0.1667, 0.1021], ["C", 0.1667, 0.6667, 0.1149], ["C", 0.3333, 0.0, 0.1149], ["C", 0.1667, 0.1667, 0.1149], ["C", 0.3333, 0.5, 0.1149], ["C", 0.5, 0.8333, 0.1149], ["C", 0.5, 0.3333, 0.1149], ["C", 0.6667, 0.6667, 0.1149], ["C", 0.8333, 0.0, 0.1149], ["C", 0.6667, 0.1667, 0.1149], ["C", 0.8333, 0.5, 0.1149], ["C", 0.0, 0.8333, 0.1149], ["C", 0.0, 0.3333, 0.1149], ["Si", 0.1667, 0.6667, 0.1531], ["Si", 0.3333, 0.0, 0.1531], ["Si", 0.1667, 0.1667, 0.1531], ["Si", 0.3333, 0.5, 0.1531], ["Si", 0.5, 0.8333, 0.1531], ["Si", 0.5, 0.3333, 0.1531], ["Si", 0.6667, 0.6667, 0.1531], ["Si", 0.8333, 0.0, 0.1531], ["Si", 0.6667, 0.1667, 0.1531], ["Si", 0.8333, 0.5, 0.1531], ["Si", 0.0, 0.8333, 0.1531], ["Si", 0.0, 0.3333, 0.1531], ["C", 1.0, 0.5, 0.1658], ["C", 0.1667, 0.8333, 0.1658], ["C", 0.0, 0.0, 0.1658], ["C", 0.1667, 0.3333, 0.1658], ["C", 0.3333, 0.6667, 0.1658], ["C", 0.3333, 0.1667, 0.1658], ["C", 0.5, 0.5, 0.1658], ["C", 0.6667, 0.8333, 0.1658], ["C", 0.5, 1.0, 0.1658], ["C", 0.6667, 0.3333, 0.1658], ["C", 0.8333, 0.6667, 0.1658], ["C", 0.8333, 0.1667, 0.1658], ["Si", 1.0, 0.5, 0.2042], ["Si", 0.1667, 0.8333, 0.2042], ["Si", 0.0, 0.0, 0.2042], ["Si", 0.1667, 0.3333, 0.2042], ["Si", 0.3333, 0.6667, 0.2042], ["Si", 0.3333, 0.1667, 0.2042], ["Si", 0.5, 0.5, 0.2042], ["Si", 0.6667, 0.8333, 0.2042], ["Si", 0.5, 1.0, 0.2042], ["Si", 0.6667, 0.3333, 0.2042], ["Si", 0.8333, 0.6667, 0.2042], ["Si", 0.8333, 0.1667, 0.2042], ["C", 0.1667, 0.6667, 0.2169], ["C", 0.3333, 0.0, 0.2169], ["C", 0.1667, 0.1667, 0.2169], ["C", 0.3333, 0.5, 0.2169], ["C", 0.5, 0.8333, 0.2169], ["C", 0.5, 0.3333, 0.2169], ["C", 0.6667, 0.6667, 0.2169], ["C", 0.8333, 0.0, 0.2169], ["C", 0.6667, 0.1667, 0.2169], ["C", 0.8333, 0.5, 0.2169], ["C", 0.0, 0.8333, 0.2169], ["C", 0.0, 0.3333, 0.2169], ["H", 0.1667, 0.6667, 0.2386], ["H", 0.3333, 0.0, 0.2386], ["H", 0.1667, 0.1667, 0.2386], ["H", 0.3333, 0.5, 0.2386], ["H", 0.5, 0.8333, 0.2386], ["H", 0.5, 0.3333, 0.2386], ["H", 0.6667, 0.6667, 0.2386], ["H", 0.8333, 0.0, 0.2386], ["H", 0.6667, 0.1667, 0.2386], ["H", 0.8333, 0.5, 0.2386], ["H", 0.0, 0.8333, 0.2386], ["H", 0.0, 0.3333, 0.2386], ["O", 0.3444, 0.682, 0.5888], ["Ba", 0.979, 0.6365, 0.9221], ["O", 0.8476, 0.1778, 0.5878], ["Ba", 0.2106, 0.2313, 0.6298], ["O", 0.9185, 0.0114, 0.8128], ["Al", 0.002, 0.3341, 0.6005], ["O", 0.9488, 0.2167, 0.9225], ["O", 0.009, 0.8432, 0.6365], ["O", 0.8105, 0.1684, 0.9694], ["O", 0.9969, 0.475, 0.9658], ["O", 0.4665, 0.6134, 0.7302], ["O", 0.9838, 0.3121, 0.6348], ["Ba", 0.7404, 0.774, 0.7223], ["O", 0.2103, 0.5602, 0.7569], ["O", 0.1478, 0.8342, 0.5888], ["O", 0.5179, 0.2449, 0.8667], ["Ba", 0.4268, 0.8767, 0.8684], ["Ba", 0.2331, 0.9463, 0.7343], ["O", 0.811, 0.8123, 0.9172], ["O", 0.0767, 0.0784, 0.6717], ["O", 0.4844, 0.9975, 0.9669], ["Ba", 0.5299, 0.3429, 0.6867], ["O", 0.9849, 0.598, 0.7729], ["O", 0.8633, 0.018, 0.7537], ["O", 0.7843, 0.54, 0.6792], ["Ba", 0.7017, 0.3939, 0.7944], ["O", 0.5673, 0.7654, 0.8824], ["O", 0.883, 0.6695, 0.8152], ["Al", 0.8622, 0.2627, 0.8972], ["O", 0.8898, 0.9986, 0.8721], ["O", 0.0821, 0.6305, 0.6648], ["O", 0.9221, 0.3135, 0.7594], ["O", 0.6677, 0.3366, 0.588], ["Ba", 0.2293, 0.541, 0.6948], ["Al", 0.9652, 0.6284, 0.6907], ["Ba", 0.256, 0.818, 0.6348], ["O", 0.3436, 0.1822, 0.9665], ["O", 0.4909, 0.4871, 0.9674], ["Ba", 0.6067, 0.0357, 0.7724], ["O", 0.0083, 0.8108, 0.697], ["Al", 0.1832, 0.2147, 0.6954], ["Ba", 0.0918, 0.1161, 0.9078], ["O", 0.8431, 0.6801, 0.5898], ["O", 0.6726, 0.8251, 0.9668], ["O", 0.0417, 0.8923, 0.7746], ["O", 0.0022, 0.4894, 0.5882], ["Ba", 0.0536, 0.3188, 0.8145], ["O", 0.0092, 0.3995, 0.881], ["Al", 0.3322, 0.8462, 0.9522], ["Ba", 0.4396, 0.43, 0.8636], ["Al", 0.0082, 0.0318, 0.8446], ["O", 0.3032, 0.3661, 0.6749], ["O", 0.9779, 0.6389, 0.8708], ["Ba", 0.3827, 0.3699, 0.7584], ["Ba", 0.6407, 0.7077, 0.8111], ["O", 0.0759, 0.9113, 0.8464], ["O", 0.7609, 0.704, 0.8607], ["Al", 0.9958, 0.8408, 0.6017], ["O", 0.005, 0.548, 0.7177], ["O", 0.1133, 0.1992, 0.7726], ["O", 0.172, 0.8297, 0.9662], ["O", 0.1565, 0.3368, 0.5876], ["Al", 0.6539, 0.2123, 0.8527], ["O", 0.1851, 0.3326, 0.9664], ["O", 0.6958, 0.1432, 0.8821], ["O", 0.504, 0.4831, 0.5889], ["O", 0.0818, 0.2651, 0.7163], ["O", 0.8199, 0.3594, 0.8393], ["Al", 0.9687, 0.8896, 0.669], ["O", 0.1402, 0.5676, 0.8343], ["Al", 0.9137, 0.7088, 0.7807], ["Ba", 0.5286, 0.1891, 0.9192], ["O", 0.3641, 0.3448, 0.9183], ["Al", 0.9866, 0.4968, 0.8555], ["Al", 0.908, 0.3071, 0.9474], ["O", 0.4653, 0.756, 0.7844], ["Al", 0.9805, 0.0156, 0.7798], ["O", 0.5266, 0.3489, 0.6359], ["Al", 0.3961, 0.6975, 0.7511], ["Al", 0.9928, 0.2064, 0.7469], ["Ba", 0.8548, 0.4815, 0.6323], ["Al", 0.0255, 0.5001, 0.75], ["O", 0.5566, 0.0781, 0.8278], ["O", 0.1609, 0.2067, 0.8482], ["O", 0.6595, 0.8323, 0.589], ["Ba", 0.4799, 0.6593, 0.9282], ["O", 0.4826, 0.4212, 0.8125], ["Ba", 0.3386, 0.135, 0.8187], ["O", 0.5095, 0.8279, 0.6355], ["O", 0.3519, 0.1808, 0.5889], ["O", 0.0003, 0.9962, 0.5891], ["Ba", 0.7909, 0.0443, 0.6377], ["Al", 0.9279, 0.7321, 0.8484], ["Al", 0.5138, 0.3298, 0.6013], ["O", 0.5007, 0.9869, 0.5889], ["O", 0.4111, 0.8562, 0.7373], ["Al", 0.5036, 0.8332, 0.6006], ["O", 0.3351, 0.6923, 0.9667], ["O", 0.8336, 0.6807, 0.966], ["Ba", 0.2238, 0.7441, 0.7993], ["O", 0.787, 0.8459, 0.668], ["O", 0.7422, 0.6456, 0.7672], ["O", 0.4582, 0.1646, 0.7718], ["O", 0.3417, 0.8497, 0.9176], ["Al", 0.8274, 0.8333, 0.9519], ["Ba", 0.6159, 0.6462, 0.6352], ["Al", 0.3399, 0.3337, 0.9528], ["O", 0.8066, 0.3498, 0.9239], ["O", 0.9819, 0.9845, 0.9658], ["O", 0.3028, 0.1846, 0.7149], ["Al", 0.7549, 0.8267, 0.8831]]}, "definitions": "The barrier for holes is the channel's valence edge less the insulator's, and that for electrons is the insulator's conduction edge less the channel's. By our own rule, the glass's valence edge passes over one filled level for every 20 anions, which in oxides usually puts it 0.2 to 0.7 eV under the highest, and with nitrogen can put it further. Its conduction edge passes over up to as many empty levels that are spread over fewer than ten atoms.", "run_times": ["r²SCAN and HSE06 on the channel's crystal (8 atoms): 8 s on 16 vCPUs (Intel Xeon).", "melt, quench and vibrations of the glass with PET-MAD, 6 runs (108 atoms): 2,791 to 3,076 s each on 4 vCPUs (AMD EPYC).", "r²SCAN relaxation of the glass in the DFT code, 6 runs (108 atoms): 156 to 1,293 s each on 16 vCPUs (AMD EPYC, Intel Xeon).", "levels of the glass in the DFT code, once with HSE06 and twice with dielectric-dependent PBE0, 6 runs (108 atoms): 213 to 535 s each on 16 vCPUs (AMD EPYC, Intel Xeon).", "melt and quench of the insulator on the channel with PET-MAD, 10 runs (279 atoms): 1,095 to 4,038 s each on 16 vCPUs (AMD EPYC, Intel Xeon).", "r²SCAN relaxation of the stack in the DFT code, 10 runs (375 atoms): 244 to 581 s each on 16 vCPUs (AMD EPYC, Intel Xeon)."]}